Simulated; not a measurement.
{"formula": "SrYAgBr6", "space_group": "P-31c", "property": "orbital make-up of the electronic states", "method": {"name": "r²SCAN+rVV10, with Löwdin's projections of the states", "program": "our DFT code", "known_error": "In our tests on 61 crystals, our DFT code and VASP agreed within 0.05 eV on a centre and 1 point on a share nine times in ten, but another choice of orbitals often changes a share by 10 to 60% of itself, and typically moves a centre by 0.1 eV, or by 0.3 for an early metal's d and 0.7 for a metal's p."}, "notes": ["Our DFT code projects the states on free atoms' orbitals, made orthogonal by Löwdin's method, and our own script averages over energy, so counts and shares are approximate.", "A shell's centre is the mean energy of the middle 80% of its filled states, over all its element's atoms, and its marks are the means around their 10% and 90% points. Its count includes its share of the bonds, so a formally empty shell has one too.", "Energies are from the valence-band top, and states are counted down to −12 eV, or −17 for Y 4d and Br 4p. A shell may have gaps between its marks, so its centre is a mean and needn't be a level. Weight in a distant band can pull a mark far out, and the centre too.", "The shares of the highest filled and the lowest empty state are means over any states that are degenerate with them. Those within 0.3 eV can differ, since a flatter band nearby can outweigh that state.", "The rest of the states lies in shells that aren't named, such as most elements' outer s, or in no orbital, as between the atoms. Most metals' empty p shells aren't projected on, so their neighbours' counts and shares take in part of that weight.", "The empty d shell of Sr is projected on for the shares, and not for the counts.", "The d shells of Sr and Y are wide enough to take in part of the neighbours' states, so their weight in the filled states can be too high.", "These states are calculated without spin–orbit coupling, which would split Br 4p.", "The remaining notes are on the crystal's structure and ground state.", "r²SCAN+rVV10 puts Cu's and Ag's filled d levels too high, so such a compound's gap is typically 1 to 2 eV too narrow, and can close."], "structure": {"cell": {"a": 7.145, "c": 13.263}, "sites": [["Ag", "2c", "1/3", "2/3", 0.25], ["Sr", "2b", 0, 0, 0], ["Y", "2d", "2/3", "1/3", 0.25], ["Br", "12i", 0.0067, 0.3562, 0.6279]], "relaxed_in": "r²SCAN+rVV10", "starting_structure": "a calculated one from the Alexandria database"}, "values": {"filled_shells": {"Ag 4d": {"electrons_per_atom": 9.9, "centre_eV": -1.75, "lower_mark_eV": -3.1, "upper_mark_eV": -0.1}, "Y 4d": {"electrons_per_atom": 1.6, "centre_eV": null, "lower_mark_eV": null, "upper_mark_eV": -1.6}, "Br 4p": {"electrons_per_atom": 5.6, "centre_eV": -2.09, "lower_mark_eV": -3.3, "upper_mark_eV": -0.8}}, "shares_within_0.3_eV_of_the_valence_band_top_percent": {"Br 4p": 53, "Ag 4d": 43, "Sr 4d": 2, "Y 4d": 1, "the rest": 2}, "shares_within_0.3_eV_of_the_conduction_band_bottom_percent": {"Y 4d": 77, "Br 4p": 7, "Sr 4d": 4, "the rest": 12}, "shares_of_the_highest_filled_state_percent": {"Br 4p": 57, "Ag 4d": 41, "Y 4d": 1, "the rest": 1}, "shares_of_the_lowest_empty_state_percent": {"Y 4d": 70, "Sr 4d": 10, "Br 4p": 3, "the rest": 17}}, "ground_state": {"method": "r²SCAN+rVV10", "program": "our DFT code", "energy_above_hull_meV_per_atom": 32, "magnetic_order": "none"}, "notes_on_the_results": {"notes": ["Part of Y 4d lies far down, among the s bands, which pull its lower mark down to −13.7 eV, and can pull its centre too, which comes out at −3.68 eV, so neither is given as a value."]}, "run_times": {"this_property": ["Our DFT code, r²SCAN+rVV10 single point with density of states, 2 runs (18 atoms, 48 k-points, 405-point k-mesh for the density of states): 15 to 42 s each on 16 vCPUs.", "Of these, the runs added for the analysis of the shells (methods run: r²SCAN+rVV10) used 4.0 vCPU-minutes.", "Of these, the runs added for the analysis of the band edges (methods run: r²SCAN+rVV10) used 11 vCPU-minutes.", "A calculation may also rest on runs that weren't added for it."]}}